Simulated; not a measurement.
{"material": "amorphous Sn₂₉Zn₂₉In₂₈Ge₁₄ oxide", "nominal_atomic_percent": {"Ge": 5.45, "In": 10.89, "O": 61.09, "Sn": 11.28, "Zn": 11.28}, "how_its_cells_were_made": "The learned potential PET-MAD-S 1.6 cooled 6 melts of about 101 atoms (starting temperature 3100 to 4000 K) at 68 to 88 K/ps, with its pressure corrected to DFT's, to 45% of their starting temperature, and then to 300 K in a few ps. VASP, in r²SCAN+rVV10 without spin, then relaxed each glass's atoms and volume at 0 K. Springs kept the hot anions from pairing. So fast a quench leaves more disorder than a real glass has, and the composition may really crystallise or unmix.", "cell": "Number 5 of 6. One cell's values scatter about the glass's.", "atoms_in_the_cell": {"Ge": 5, "In": 10, "O": 60, "Sn": 12, "Zn": 11}, "structure": {"method": "A learned potential's quench, last relaxed in r²SCAN+rVV10 by our DFT code.", "cubic_cell_side_angstrom": 10.724, "positions_angstrom": {"Ge": [[10.33, 2.35, 4.7], [4.34, 9.14, 5.41], [7.31, 0.24, 2.37], [3.3, 4.34, 9.34], [4.95, 5.13, 4.55]], "In": [[3.67, 0.2, 9.74], [6.05, 3.15, 0.38], [3.52, 5.47, 2.04], [0.69, 2.19, 9.44], [2.11, 4.17, 5.98], [7.65, 3.23, 3.77], [4.0, 9.81, 2.04], [6.15, 8.56, 8.55], [6.32, 7.68, 2.45], [10.07, 5.81, 4.05]], "O": [[1.93, 6.76, 1.16], [8.77, 2.39, 5.54], [6.24, 9.7, 1.83], [5.68, 3.55, 4.47], [0.05, 8.11, 7.56], [0.66, 1.09, 5.28], [8.03, 9.07, 9.36], [1.81, 4.12, 1.83], [7.46, 0.4, 7.67], [10.23, 6.68, 10.15], [2.93, 1.69, 3.27], [3.42, 2.46, 5.72], [10.47, 9.61, 10.18], [0.97, 1.27, 0.89], [7.65, 3.65, 1.7], [2.4, 9.41, 0.13], [9.58, 2.3, 3.12], [5.06, 3.71, 9.16], [7.51, 6.85, 7.51], [1.26, 6.0, 6.49], [5.62, 5.84, 6.0], [1.76, 0.3, 8.65], [1.34, 2.74, 7.47], [5.98, 1.34, 5.77], [3.4, 4.8, 7.62], [4.02, 0.84, 0.91], [4.23, 1.12, 7.99], [8.28, 5.13, 5.01], [8.09, 10.45, 3.92], [5.08, 6.79, 8.59], [8.27, 8.81, 5.96], [4.51, 10.37, 4.07], [1.5, 4.94, 9.53], [0.32, 3.98, 4.81], [3.3, 7.75, 5.72], [4.65, 9.09, 9.8], [9.73, 4.87, 7.98], [9.88, 5.65, 2.03], [9.87, 9.02, 1.9], [10.72, 7.7, 4.47], [7.56, 7.21, 0.78], [3.23, 5.06, 4.31], [2.25, 7.51, 8.78], [3.89, 5.56, 10.56], [5.52, 9.48, 6.73], [7.37, 4.74, 9.99], [4.44, 3.51, 1.62], [10.3, 3.65, 0.1], [6.34, 1.59, 2.95], [9.41, 1.86, 9.19], [2.72, 2.74, 10.04], [5.48, 5.79, 3.0], [8.4, 0.67, 1.07], [1.96, 9.71, 2.76], [2.74, 10.2, 5.9], [5.75, 8.21, 4.55], [8.06, 7.3, 3.63], [6.44, 1.52, 9.84], [7.03, 3.63, 7.39], [4.33, 7.76, 1.59]], "Sn": [[4.68, 1.78, 4.26], [2.75, 2.38, 1.4], [0.47, 6.21, 8.31], [0.61, 5.3, 0.7], [3.34, 7.57, 10.51], [7.23, 7.01, 5.45], [6.29, 5.24, 8.34], [2.44, 1.17, 6.92], [9.14, 8.23, 0.17], [6.06, 1.92, 7.88], [7.19, 10.49, 5.8], [0.78, 10.0, 1.17]], "Zn": [[9.49, 2.33, 1.22], [8.94, 8.39, 7.71], [8.93, 3.74, 9.36], [8.82, 4.03, 6.58], [1.34, 7.85, 5.74], [1.11, 9.21, 8.81], [9.32, 8.82, 3.8], [1.92, 0.19, 4.17], [3.51, 6.73, 7.34], [8.15, 5.39, 1.07], [8.17, 0.47, 9.67]]}}, "density": {"method": "The volume that VASP's r²SCAN+rVV10 gave after the learned potential's quench.", "known_error": "It was 4% from the measured density (root mean square) in 45 oxide glasses and dense films.", "g_per_cm3": 6.21}, "thermal_conductivity": {"method": "Calculated by the harmonic theory of Allen and Feldman, in r²SCAN+rVV10 without spin, by our plane-wave PAW DFT code. That relaxed the cell's atoms again at its volume, to 0.003 eV/Å, and found its force constants by perturbation theory, at 500 eV and Γ. They were interpolated to 4×4×4 wavevectors, with the long-ranged forces of the Born charges. A mode's diffusivity sums its couplings to the others by the heat flux, and we gave that sum's delta function a Gaussian's standard deviation of 1.1 meV, which is four spacings of the lower half of the modes. The modes have Bose–Einstein statistics, and the structure is frozen at every temperature. Anharmonicity, the long free paths of sound waves, any electrons' heat and a film's interfaces are left out.", "known_error": "It usually reads low, and it failed its check on films. For about 55 bulk oxide glasses at room temperature, it gave a median 0.8 of the measured value, and 0.65 to 1.1 for eight in ten. About a quarter of those were measured as diffusivities, which we multiplied by our own heat capacities. For 19 oxide and nitride films the median was 0.8 too, but that range was 0.5 to 1.6, and it predicted the changes between one laboratory's films no better than assuming none. In–Zn and In–Ga–Zn oxides read 0.45 to 0.75, and no oxide of Hf or Zr could be checked. Other temperatures are nearly unchecked, and the cold values can be much lower still, as Si₃N₄'s was at 100 K.", "at_300_k_w_per_m_k": 0.717, "along_x_y_and_z_at_300_k_w_per_m_k": [0.72, 0.715, 0.717], "by_temperature_w_per_m_k": {"100 K": 0.397, "150 K": 0.523, "200 K": 0.611, "250 K": 0.673, "300 K": 0.717, "400 K": 0.772, "500 K": 0.802, "600 K": 0.82}}, "dielectric_response": {"method": "Perturbation theory in r²SCAN+rVV10 by our DFT code, on a shifted 2×2×2 mesh, with the ions' part from the harmonic modes at Γ. One soft mode can dominate that part in a cell.", "known_error": "These weren't themselves checked against measurements. In 356 oxide cells both constants were a median 2% above those of a method in VASP, whose static constant erred by about 25% against measured oxides. That one was 1.6 to 1.8 times too high for five of nine films with much La or Zr, and only 0.4 to 0.6 of the four highest measured constants, those of Nb₂O₅, SrTa₂O₆, LaLuO₃ and a bismuth borate.", "electronic_dielectric_constant": 4.16, "static_dielectric_constant": 17.1, "mean_born_charges_e": {"Ge": 3.46, "In": 3.32, "O": -2.04, "Sn": 3.99, "Zn": 2.17}}, "run_times": ["r²SCAN+rVV10 relaxation, perturbation theory with a field and Allen–Feldman sums in our DFT code (98 atoms): 697 s on 16 vCPUs (Intel Xeon)."]}